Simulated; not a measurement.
{"formula": "Cu2ScTe3", "space_group": "P2_1/m", "property": "orbital make-up of the electronic states", "method": {"name": "r²SCAN+rVV10, with Löwdin's projections of the states", "program": "our DFT code", "known_error": "In our tests on 61 crystals, our DFT code and VASP agreed within 0.05 eV on a centre and 1 point on a share nine times in ten, but another choice of orbitals often changes a share by 10 to 60% of itself, and typically moves a centre by 0.1 eV, or by 0.3 for an early metal's d and 0.7 for a metal's p."}, "notes": ["Our DFT code projects the states on free atoms' orbitals, made orthogonal by Löwdin's method, and our own script averages over energy, so counts and shares are approximate.", "A shell's centre is the mean energy of the middle 80% of its filled states, over all its element's atoms, and its marks are the means around their 10% and 90% points. Its count includes its share of the bonds, so a formally empty shell has one too.", "Energies are from the Fermi level, and states are counted down to −12 eV, or −17 for Sc 3d, Te 5s and Te 5p. A shell may have gaps between its marks, so its centre is a mean and needn't be a level. Weight in a distant band can pull a mark far out, and the centre too.", "Densities of states are of both spins, and are converged to about 5%, except beside narrow peaks and in dips. Those at the Fermi level are averaged over about 0.1 eV, so beside a steep edge they take in its tail.", "The rest of the states lies in shells that aren't named, such as most elements' outer s, or in no orbital, as between the atoms. Most metals' empty p shells aren't projected on, so their neighbours' counts and shares take in part of that weight.", "The d shell of Sc is wide enough to take in part of the neighbours' states, so its weight in the filled states and at the Fermi level can be too high.", "These states are calculated without spin–orbit coupling, which would split Te 5p."], "structure": {"cell": {"a": 7.519, "b": 3.97, "c": 10.538, "beta": 104.38}, "sites": [["Cu", "2e", 0.0463, 0.25, 0.4221], ["Cu", "2e", 0.5829, 0.25, 0.0821], ["Sc", "2e", 0.2111, 0.25, 0.702], ["Te", "2e", 0.5846, 0.25, 0.8366], ["Te", "2e", 0.7336, 0.25, 0.5011], ["Te", "2e", 0.945, 0.25, 0.1656]], "relaxed_in": "r²SCAN+rVV10", "starting_structure": "a calculated one from the Alexandria database"}, "values": {"filled_shells": {"Cu 3d": {"electrons_per_atom": 9.7, "centre_eV": -2.8, "lower_mark_eV": -3.9, "upper_mark_eV": -1.4}, "Sc 3d": {"electrons_per_atom": 1.9, "centre_eV": -2.05, "lower_mark_eV": null, "upper_mark_eV": -0.4}, "Te 5s": {"electrons_per_atom": 1.8, "centre_eV": -10.99, "lower_mark_eV": -11.8, "upper_mark_eV": -6.9}, "Te 5p": {"electrons_per_atom": 4.5, "centre_eV": -2.5, "lower_mark_eV": -4.7, "upper_mark_eV": -0.5}}, "states_at_the_fermi_level_per_eV_per_atom": 0.34, "mean_states_per_eV_per_atom_in_ranges_from_the_fermi_level": {"−1.5 to 0 eV": 0.88, "−0.3 to 0 eV": 0.5, "0 to 0.3 eV": 0.29, "0 to 1.5 eV": 0.11}, "shares_at_the_fermi_level_percent": {"Te 5p": 66, "Cu 3d": 19, "Sc 3d": 11, "Te 5s": 1, "the rest": 4}, "states_at_the_fermi_level_per_eV_per_atom_of_its_element": {"Cu 3d": 0.19, "Sc 3d": 0.22, "Te 5s": 0.007, "Te 5p": 0.45}}, "ground_state": {"method": "r²SCAN+rVV10", "program": "our DFT code", "energy_above_hull_meV_per_atom": 32, "magnetic_order": "none"}, "notes_on_the_results": {"notes": ["Part of Sc 3d lies far down, among the s bands, which pull its lower mark down to −6.8 eV, so that isn't given as a value.", "Within 1.5 eV of the Fermi level the density of states, per eV and atom and averaged over about 0.1 eV, is highest (1.19) at −1.25 eV. Unaveraged, it is under 0.002, as in a gap or a very light band, from about +0.98 to +1.43 eV.", "The remaining notes are on the crystal's structure and ground state.", "Another structure of this formula, one from Alexandria in space group C2/m, lies 23 meV per atom below the crystal."]}, "run_times": {"this_property": ["Our DFT code, r²SCAN+rVV10 single point with density of states (12 atoms, 180 k-points, 1,071-point k-mesh for the density of states): 1.8 min on 16 vCPUs (Intel Xeon)."]}}